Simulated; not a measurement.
{"property": "binding energies and charge levels of a defect pair", "host": "bulk 2H-WS₂", "formula": "WS2", "space_group": "P6_3/mmc", "defect": "Ta on a site of W next to a vacancy of S", "symbol": "Ta_W–v_S", "method": "The defects' values and the gaps are calculated by DFT, and not measured. The main ones are the hybrid HSE06's, with r²SCAN's beside them where those were obtained. The program is the DFT code, a plane-wave PAW code, at 420 eV, with one mean-value k-point in each supercell. In every functional the cell is held at the measured lattice, and the host's sites and the distances between them are r²SCAN's. At each charge r²SCAN relaxed many starts in the small cell (sites, bonds made or broken, spins and random moves), and the best of those in the main cell. HSE06 then relaxed the best few at the charges that might be stable, with further starts where a carrier might settle on one atom. Charged cells have Kumagai and Oba's correction (Phys. Rev. B 89, 195205), by our own code, with the static permittivity. Band edges are the perfect crystal's in the same functional, a hybrid's from a coarse mesh plus r²SCAN's change to a fine one, and they aren't shifted to the measured gap. As a check of the size, r²SCAN's lowest structures were relaxed again in the large cell. There is no spin–orbit coupling, dispersion term or vibrational energy. Each run's spin is collinear and fixed. Open shells with no net spin were tried only on dangling bonds in a covalent crystal, or where some moments had turned over by themselves. Holes on separate anions were mostly tried only with parallel spins, so their net spin is undecided.", "known_error": "Against 60 measured levels of pairs, most of them in Si and none a deep one in an oxide, this method's HSE06 missed by 0.09 eV on average and by at most 0.42, so close levels or spins may be in the wrong order, and 14 of the 60 came out metastable or at or beyond a band's edge. Against 18 measured binding energies HSE06 missed by 0.21 eV on average and by at most 0.74, nearly always binding too strongly. Other functionals' values weren't checked against measurements. Levels in wide-gap oxides and nitrides are probably less sure, since they move with the share of exact exchange. The large cell moved about 95% of r²SCAN's levels and bindings by 0.09 eV or less, though it tends to move a layered host's further. Searching 61 defects again, with three times the random moves, found a lower state in HSE06 for 5 of them, by 0.2 to 0.5 eV, and at 7 of 183 stable charges.", "definitions": "The two parts are nearest neighbours of their kinds of site, and an interstitial lies beside its partner or on an atom beside it. A binding energy is the separate parts' energy less the pair's, so it's positive where they attract. At a fixed charge the parts share it in the cheapest way that their counted states allow, which may leave a hole (h⁺) or an electron (e⁻) to the crystal. At a given Fermi level each has its own stable charge, and electrons come and go at that level. A neutral defect is the lowest of its neutral state and its charged ones with their carriers given to the crystal, at the band's edge or self-trapped. Each charge has the lowest sites, shape and spin that were found for it, so a level may join states on unlike sites. Levels are thermodynamic. Stable charges, structures and unlabelled values are HSE06's. A level at or just beyond an edge is of a localised state, and may lie inside the real gap, above all where HSE06's is too narrow. Another functional's values are for the same charges, from its own valence band, and may lie outside its own gap. They're left out where no such state was obtained in it, or its lowest isn't counted. A state isn't counted if a carrier has over 30% of its weight spread on the far half of the atoms, so shallow, hydrogen-like levels are missing, and such a donor or acceptor shows as charged across the gap. Nor is one in which the host breaks down at an extreme charge, by joining its anions with more holes than the parts bring or by further atoms leaving their sites, though most that have a milder charge's shape do count, as do most pairs with v_O at +2. Such states weren't searched in full. A state's energy is its cell's less the perfect cell's, with its electrons exchanged at the valence band's top and no reservoir for its atoms. Its nearest atoms are in Å from its middle. An atom's moment is the spin in its share of the cell, which can be a neighbour's dangling bond's. A small v is a vacancy.", "notes_with_values_in_HSE06_unless_they_name_another_method": ["Some of these results are doubtful; see the notes after them."], "band_gap_eV": {"HSE06": 1.51, "r2SCAN": 1.09}, "binding_energies": {"at_fixed_charge": [{"reaction": "Ta_W(-1) + v_S(0) → Ta_W–v_S(-1)", "binding_eV": {"HSE06": 0.07, "r2SCAN": 0.05, "r2SCAN_in_the_large_cell": 0.04}}], "by_fermi_level_in_HSE06": [{"fermi_level": "the valence band's top", "reaction": "Ta_W(-1) + v_S(0) → Ta_W–v_S(-1)", "binding_eV": {"HSE06": 0.07}}, {"fermi_level": "mid-gap", "reaction": "Ta_W(-1) + v_S(0) → Ta_W–v_S(-1)", "binding_eV": {"HSE06": 0.07}}, {"fermi_level": "the conduction band's bottom", "reaction": "Ta_W(-1) + v_S(-1) → Ta_W–v_S(-1) + e⁻", "binding_eV": {"HSE06": -0.34}}], "between_neutral_defects_in_HSE06": {"binding_eV": {"HSE06": 0.07}, "with_their_carriers_in_the_crystal": ["Ta_W–v_S(-1)", "Ta_W(-1)"]}, "further_apart_in_r2SCAN": {"charge": -1, "about": "Some pairings beyond nearest neighbours, on the nearest pair's kinds of site, each relaxed once at its spin, with no search. A negative energy means that it's bound more strongly.", "pairings": [{"sites_apart_Å": 3.96, "energy_above_the_nearest_pair_eV": {"r2SCAN": 0.01}}, {"sites_apart_Å": 4.6, "energy_above_the_nearest_pair_eV": {"r2SCAN": 0.06}}, {"sites_apart_Å": 5.06, "energy_above_the_nearest_pair_eV": {"r2SCAN": 0.03}}, {"sites_apart_Å": 5.06, "energy_above_the_nearest_pair_eV": {"r2SCAN": 0.05}}, {"sites_apart_Å": 5.06, "energy_above_the_nearest_pair_eV": {"r2SCAN": 0.06}}]}}, "stable_charges_in_HSE06": [-1], "charge_transition_levels": [], "parts_alone": {"Ta_W": {"stable_charges_in_HSE06": [-1], "charge_transition_levels": []}, "v_S": {"stable_charges_in_HSE06": [0, -1], "charge_transition_levels": [{"transition": "(0/-1)", "above_valence_band_eV": {"HSE06": 1.09, "r2SCAN": 0.89, "r2SCAN_in_the_large_cell": 0.86}, "below_conduction_band_in_HSE06_eV": 0.42}]}}, "states": [{"method": "HSE06", "charge": -1, "stable_for_fermi_levels_eV": [0.0, 1.51], "net_spin_μB": 0, "structure": "One Ta lies on a 6-fold site of W, with 5 S at 2.41 to 2.43 Å and 2 W at 3.05 Å. A 3-fold site of S is empty, 2.37 Å from the Ta.", "energy_eV": {"HSE06": 1357.703}, "of_which_Kumagai_Oba_correction_eV": 0.254, "nearest_atoms": ["Ta 0.00 0.88 0.80", "W -1.51 -1.77 0.82", "W 1.51 -1.77 0.82", "S 0.00 -0.90 2.43", "S -1.58 1.87 2.34", "S 1.58 1.87 2.34", "S 1.57 1.81 -0.80", "S -1.57 1.82 -0.80", "S -3.06 -0.88 -0.77", "S 3.06 -0.88 -0.77", "S -1.53 -3.55 -0.77", "S 1.53 -3.55 -0.78", "W -3.14 0.93 0.77", "W 3.14 0.93 0.77", "W 1.58 3.67 0.74", "W -1.58 3.68 0.75"]}, {"method": "HSE06", "charge": -2, "stable_for_fermi_levels_eV": null, "net_spin_μB": 1, "structure": "One Ta lies on a 6-fold site of W, with 5 S at 2.41 to 2.43 Å and 2 W at 3.02 Å. A 3-fold site of S is empty, 2.32 Å from the Ta. Its largest moments, in μB, are 0.43 on W and 0.43 on W.", "energy_eV": {"HSE06": 1359.377}, "of_which_Kumagai_Oba_correction_eV": 0.803}, {"method": "HSE06", "charge": -3, "stable_for_fermi_levels_eV": null, "net_spin_μB": 0, "structure": "One Ta lies on a 6-fold site of W, with 5 S at 2.40 to 2.45 Å and 2 W at 2.99 Å. A 3-fold site of S is empty, 2.27 Å from the Ta.", "energy_eV": {"HSE06": 1361.611}, "of_which_Kumagai_Oba_correction_eV": 1.509}], "search": {"charges_tried": [-5, -4, -3, -2, -1, 0, 1], "r2SCAN_relaxations_in_the_small_cell": 266, "r2SCAN_relaxations_in_the_main_cell": 9, "HSE06_relaxations": 3}, "host_crystal": {"lattice": "measured (Schutte et al., Journal of Solid State Chemistry, 1987, doi:10.1016/0022-4596(87)90057-0), with the atoms relaxed in r²SCAN", "primitive_cell_Å": ["3.1530 0.0000 0.0000", "-1.5765 2.7306 0.0000", "0.0000 0.0000 12.3230"], "atoms_Å": ["W 0.0000 1.8204 3.0808", "W 1.5765 0.9102 9.2423", "S 0.0000 1.8204 7.6779", "S 1.5765 0.9102 4.6451", "S 1.5765 0.9102 1.5164", "S 0.0000 1.8204 10.8066"], "static_permittivity_in_r2SCAN_xx_yy_zz": [13.4, 13.4, 5.8], "supercells": {"small": {"atoms": 72, "nearest_image_Å": 10.9}, "main": {"atoms": 120, "nearest_image_Å": 12.6, "matrix": [[0, -4, 0], [1, 0, 1], [-5, -3, 0]], "k_point": [0.23, 0.27, 0.25]}, "large": {"atoms": 240, "nearest_image_Å": 17.6}}}, "notes_on_the_results": {"notes_with_values_in_HSE06_unless_they_name_another_method": ["Ta_W(0) has a state whose carrier is too diffuse for this cell (34% of it is on the far half of the atoms), which isn't counted. As the cell gives it, it would be stable by up to 0.06 eV, so a level near that band may be missing."]}, "run_times": ["search of many r²SCAN relaxations, four at a time, in the small cell, 12 runs (71 to 72 atoms): 823 to 1,451 s each on 16 vCPUs (AMD EPYC, Intel Xeon).", "r²SCAN relaxation, in the main cell, 16 runs: 48 to 150 s each on 8 vCPUs (AMD EPYC).", "HSE06 band edges, in the primitive cell (6 atoms): 13 s on 32 vCPUs (AMD EPYC).", "r²SCAN band edges, in the primitive cell, 2 runs (6 atoms): 6 to 11 s each on 32 vCPUs (AMD EPYC).", "HSE06 relaxation, in the main cell, 4 runs: 6 to 11 s each on one H100.", "r²SCAN relaxation, in the large cell, 3 runs: 4 to 8 s each on one H100."]}